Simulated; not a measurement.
{"formula": "Ca2HgAs2", "space_group": "Cmc2_1", "property": "spin–orbit splittings at the band edges", "method": {"name": "r²SCAN with spin–orbit coupling", "program": "dft", "known_error": "In our tests on 11 semiconductors with no atom heavier than tellurium, r²SCAN's split-off energies were typically 5% under the measured ones (in Carrier and Wei, arXiv:cond-mat/0403409), while its gaps are usually too narrow, and its spin splittings have had only one test against measurement (Sakano et al., arXiv:1205.3005)."}, "notes": ["The bands, and so the gap, were made self-consistent with spin–orbit coupling, with no atom moved.", "The remaining notes are on the crystal's structure and ground state.", "Without spin–orbit coupling, a narrow gap in r²SCAN+rVV10 of a compound of Sb, Te, Hg or Tl can be too wide as well as too narrow."], "structure": {"cell": {"a": 4.297, "b": 16.412, "c": 7.06}, "sites": [["Ca", "4a", 0, 0.0303, 0], ["Ca", "4a", 0, 0.1993, 0.3468], ["Hg", "4a", 0, 0.4007, 0.1673], ["As", "4a", 0, 0.1813, 0.7824], ["As", "4a", 0, 0.4335, 0.7853]], "relaxed_in": "r²SCAN+rVV10", "starting_structure": "a calculated one, made by putting other elements into a structure from the Materials Project or the Crystallography Open Database and relaxing it with the learned potential PET-OMat"}, "values": {"r²SCAN_gap_without_the_coupling_eV": 0.67, "r²SCAN_gap_with_the_coupling_eV": 0.64, "valence_top_at": "Γ", "conduction_bottom_at": "Γ", "valence_split_off_energy_eV": 0.25, "valence_spin_splitting_meV": 0, "valence_spin_splitting_coefficient_α_eV_Å": 0.26, "conduction_spin_splitting_meV": 0, "conduction_spin_splitting_coefficient_α_eV_Å": 0.1}, "ground_state": {"method": "r²SCAN+rVV10", "program": "dft", "energy_above_hull_meV_per_atom": 0, "magnetic_order": "none"}, "notes_on_the_results": {"notes": ["Without the coupling, the valence edge at Γ has three levels within 260 meV. With it, the second pair of levels there lies 164 meV lower than the first, and the third 384 meV lower. That fits one threefold level which the crystal field has split, with a split-off energy of 245 meV, though the levels' orbitals weren't examined.", "Without the coupling, the conduction edge isn't a threefold level that lies clear of the other bands, so it gets no split-off energy.", "Spins at the valence edge: the band's two branches lie within 1 meV of each other. Near Γ they part by 2αk, with a linear coefficient α of 0.26 eV Å along [1 0 0], 0.15 along [0 1 0], and next to nothing at right angles to both. The spins circle round the point at right angles to k, in Rashba's pattern. Their component along any one axis makes up at most 80% of their squared length, with each direction of k weighted by its splitting squared. But the spin–orbit field that splits the branches keeps less to one axis than the spins do, since they follow it more fully along some axes than along others. The field's share, which is the largest α² over the sum of α² along α's three principal axes, is 75%, and counts as the overall share. Rashba's pattern makes up 90% of the spins' squared length, with the same weights.", "Spins at the conduction edge: the band's two branches lie within 1 meV of each other. Near Γ they part by 2αk, with a linear coefficient α of 0.10 eV Å along [1 0 0] and next to nothing across it. The spins keep mostly to one axis, along [0 1 0]. Their component along it makes up 95% of their squared length, with each direction of k weighted by its splitting squared. Rashba's pattern makes up 28% of the spins' squared length, with the same weights."]}, "run_times": {"this_property": ["r²SCAN single point, 2 runs (10 atoms): 16 s (48 k-points) and 33 s (162 k-points) on 4 vCPUs (Intel Xeon).", "r²SCAN single point with band energies (10 atoms, 120 k-points, bands at 98 k-points): 21 s on 16 vCPUs (Intel Xeon).", "r²SCAN single point with band energies (10 atoms, 120 k-points, bands at 4 k-points): 14 s on 4 vCPUs (Intel Xeon).", "r²SCAN+SOC single point with band energies (10 atoms, 60 k-points, with a search for the band edges over many further k-points): 49 s on 16 vCPUs (Intel Xeon).", "Together these used 23 vCPU-minutes."]}}